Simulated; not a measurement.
{"formula": "Ba2SrYO4", "space_group": "P2/m", "property": "plasma frequency and Fermi velocity", "method": {"name": "r²SCAN", "program": "The DFT code and BoltzTraP2 26.3.1", "known_error": "In our tests on 28 metals, its plasma frequencies missed the measured ones by 13% in the median and were mostly too high, most of all in the magnets Fe and FeSn, at 1.7 and 2.6 times the measured."}, "notes": ["BoltzTraP2 interpolated the bands from 410 irreducible k-points. The sums over the Fermi surface are at 300 K, without spin–orbit coupling. The plasma frequency is Drude's, unscreened. All electrons are taken to have one mean free path λ, which isn't calculated. Correlations that make electrons heavier are left out."], "structure": {"cell": {"a": 6.32, "b": 3.61, "c": 6.581, "beta": 108.51}, "sites": [["Ba", "1a", 0, 0, 0], ["Ba", "1e", 0.5, 0.5, 0], ["Sr", "1f", 0, 0.5, 0.5], ["Y", "1g", 0.5, 0, 0.5], ["O", "2m", 0.2634, 0, 0.708], ["O", "2n", 0.2866, 0.5, 0.2994]], "relaxed_in": "r²SCAN", "starting_structure": "a calculated one from the Alexandria database"}, "values": {"plasma_frequency_eV": 3.56, "rms_fermi_velocity_1e5_m_per_s": 6.18, "resistivity_times_mean_free_path_1e-16_ohm_m2": 24.7, "lowest_plasma_frequency_eV": 2.61, "highest_plasma_frequency_eV": 4.12, "resistivity_times_mean_free_path_along_best_axis_1e-16_ohm_m2": 19.1, "resistivity_times_mean_free_path_along_worst_axis_1e-16_ohm_m2": 41.1}, "ground_state": {"method": "r²SCAN", "program": "dft", "energy_above_hull_meV_per_atom": 78, "magnetic_order": "none"}, "notes_on_the_results": {"notes": ["The plasma frequency is 4.12 eV along b, 3.76 at 4° from a and 2.61 at 4° from the normal to the ab plane, with a root mean square of 3.56. On their own k-mesh, these sums have 0.23 states per eV and atom at the Fermi level.", "The resistivity times λ is 19.1 × 10⁻¹⁶ Ω m² along b, 22.3 at 8° from a and 41.1 at 8° from the normal to the ab plane, with a harmonic mean of 24.7."]}, "run_times": {"this_property": ["r²SCAN single point with band energies, 3 runs (8 atoms, 320 k-points): from 11 s (bands at 144 k-points) to 14 s (bands at 410 k-points) on 16 vCPUs (Intel Xeon), summing to 38 s.", "BoltzTraP2, band interpolation and Boltzmann transport, 2 runs (8 atoms, 2 bands): 4 s (144 irreducible k-points) and 5 s (410 irreducible k-points) on 4 vCPUs (AMD EPYC).", "Together these used 11 vCPU-minutes."]}}